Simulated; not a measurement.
{"title": "Diffusion of Mg through Al₃Sc, by Al vacancies", "series": ["Guests in Al₃Sc, on the Al site", "Mg in intermetallic compounds, on a host atom's site"], "method": "Plane-wave PAW DFT in our DFT code, in a neutral periodic cell of the ideal crystal, of fixed size, at 0 K, with no zero-point energy or spin–orbit coupling. The learned potential PET-OMat-S 1.0 proposed starting structures, and gives none of the values. r²SCAN relaxed them with quicker settings: a 2×2×2 k-mesh, a smearing of 0.2 eV, coarser grids, larger cores for a host's late metals, and plane waves that fade out around 390 eV. r²SCAN's energies are single points at those structures, on a 6×6×6 mesh (interpolated from a coarser one) with that cutoff at 390 eV and a search for lower electronic and magnetic states, and are extrapolated from a smearing of 0.1 eV to none. PBEsol, RPBE and optB86b-vdW gave single points on the coarse mesh, with spin only where r²SCAN has moments and with those structures stretched to each one's own lattice, and take r²SCAN's correction for the mesh.", "search": "The potential found 10 forms and tried 29 paths between them. r²SCAN then made 11 relaxations, screened the saddles that could matter by single points, and made 7 climbing-image elastic bands, from bent starts. No saddle's vibrations were calculated. The search allows one vacancy, within 5.3 Å of the guest, and at most one host atom on a wrong site, so it leaves out clusters of vacancies. This is diffusion through the perfect lattice, while in a real film grain boundaries are often much faster.", "definitions": "The migration barrier is the highest saddle of the lowest path found on which the guest can travel without end, over the defect's lowest form. The pair has to travel as a whole, so the vacancy must also get round the guest, or leave it and come back. A binding energy is positive where the two attract. The activation energies are the highest saddle over the lone guest on its site, with and without the cost of making the vacancy, and hold at low temperature while few guests are paired. But where a vacancy costs less than the binding energy, most guests on these sites are paired in equilibrium, so the one with equilibrium vacancies counts from the pair, and equals the migration barrier. Clusters aren't allowed for. A guest that prefers another sort of site has to pay that difference too. A removed host atom goes to a reservoir at either of two limits. Each is where the host meets that pure element (face-centred cubic Al; hexagonal close-packed Sc) or, if that comes first, where the other element's vacancies cost nothing. Each method has its own limits, which are named as in r²SCAN. These are outer bounds, which ignore antisites, the host's other compounds and any that the guest would form. A relaxation volume is by how much the defect would swell a free crystal, and directions are on the conventional cell's three axes.", "known_errors": "Against measurements, the main method's activation energies with equilibrium vacancies, taken at a pure element's chemical potential or midway between the two and not at these records' narrower limits, were 51% off on average (2.25 eV, and at worst 101% too high, for Mo in MoSi₂) for 10 cases in TiC, ZrC, NbC, NiAl, MoSi₂, TiSi₂, CoSi₂ and TiN, and 9 were too high. That misses our mark for the values. The other functionals erred alike. The cell's size and the search's limits explain a part. The rest, which wasn't tested, is probably that real samples are off stoichiometry, and diffuse by clusters of defects or along boundaries. So diffusion in a real film may be many decades faster. The barrier wasn't checked apart from the other terms. In tests, a final mesh 1.6 times as dense moved 9 barriers by 0.01 eV on average (0.4% of their size, and 0.03 eV at most), and 21 vacancies' formation energies by 0.03 eV on average (1.4% of their size, and 0.13 eV at most). Cells of twice the size moved 14 barriers by 0.09 eV on average (3.0% of their size, and 0.39 eV at most), and 12 vacancies' formation energies by 0.07 eV on average (2.3% of their size, and 0.29 eV at most). VASP in our DFT code's place moved 7 barriers by 0.01 eV on average (0.3% of their size, and 0.02 eV at most), and 4 vacancies' formation energies by 0.01 eV on average (0.3% of their size, and 0.02 eV at most). The search can miss a lower path or form. Of 53 routes that a test searched again, twice as hard and with other potentials, 4 ended with a saddle or a resting form over 0.1 eV lower, and 2 with one that much higher, by up to 23% of the barrier. Binding energies are less sure in proportion. The denser mesh moved 7 of them by 0.03 eV on average (9% of their size, and 0.06 eV at most), and the larger cells moved 10 by 0.04 eV (10%, and 0.14 eV at most).", "host": {"name": "Al₃Sc", "structure": "Cu₃Au type", "space_group": "Pm-3m (221)", "r²SCAN lattice constants, Å": [4.087, 4.087, 4.087], "r²SCAN bulk modulus, GPa": 94, "supercell": "108 sites, at least 12.26 Å from their images", "formation energy, eV per atom": {"r²SCAN": -0.49, "PBEsol": -0.47, "RPBE": -0.44, "optB86b-vdW": -0.48}, "r²SCAN mean Bader charges, e": {"Al": -0.42, "Sc": 1.25}, "r²SCAN chemical potentials, in eV from the pure elements'": {"Al-rich": {"Al": 0.0, "Sc": -1.97}, "Sc-rich": {"Al": -0.66, "Sc": 0.0}}}, "values": {"migration barrier, eV": {"r²SCAN": 1.06, "PBEsol": 0.98, "RPBE": 0.92, "optB86b-vdW": 0.94}, "vacancy's formation energy, eV": {"against pure Al": {"r²SCAN": 1.51, "PBEsol": 1.57, "RPBE": 1.35, "optB86b-vdW": 1.45}, "Al-rich": {"r²SCAN": 1.51, "PBEsol": 1.57, "RPBE": 1.35, "optB86b-vdW": 1.45}, "Sc-rich": {"r²SCAN": 0.86, "PBEsol": 0.94, "RPBE": 0.76, "optB86b-vdW": 0.81}}, "activation energy with equilibrium vacancies, eV": {"Al-rich": {"r²SCAN": 2.62, "PBEsol": 2.61, "RPBE": 2.32, "optB86b-vdW": 2.44}, "Sc-rich": {"r²SCAN": 1.97, "PBEsol": 1.98, "RPBE": 1.73, "optB86b-vdW": 1.8}}, "binding energy of the lowest pair, eV": {"r²SCAN": -0.05, "PBEsol": -0.05, "RPBE": -0.05, "optB86b-vdW": -0.05}, "activation energy at a fixed concentration of vacancies, eV": {"r²SCAN": 1.11, "PBEsol": 1.04, "RPBE": 0.97, "optB86b-vdW": 0.99}, "r²SCAN binding energy of a pair 5.01 Å apart, eV": -0.05, "the path's highest hop that moves the guest": {"in which": "the guest moves 2.68 Å", "its top over the lowest pair, eV": {"r²SCAN": 0.75, "PBEsol": 0.67, "RPBE": 0.64, "optB86b-vdW": 0.67}}, "directions": "That barrier is for travel in all three dimensions.", "agreement": "r²SCAN, PBEsol, RPBE and optB86b-vdW put the migration barrier from 0.92 to 1.06 eV, a spread of 13% of r²SCAN's value."}, "rates": {"about": "Each is log₁₀ of a rate in s⁻¹, as ν exp(−E/kT) with that functional's energy. ν is 4.8 THz, the frequency in a sine-shaped well of the limiting hop's r²SCAN height, length and mass. That leaves out the entropy and the number of equivalent hops, which can add two or more decades, and an error of 0.1 eV is 0.75 decades at 400 °C.", "one pair's passages over the highest saddle": {"100 °C": {"r²SCAN": -1.6, "PBEsol": -0.6, "RPBE": 0.2, "optB86b-vdW": 0.0}, "400 °C": {"r²SCAN": 4.8, "PBEsol": 5.3, "RPBE": 5.8, "optB86b-vdW": 5.7}, "800 °C": {"r²SCAN": 7.7, "PBEsol": 8.1, "RPBE": 8.3, "optB86b-vdW": 8.3}}}, "the lowest form, in r²SCAN": {"form": "The guest is on a site of Al, 0.02 Å from its centre. Empty site: Al (4.1 Å from the guest).", "guest's nearest atoms' distances, Å": {"Al": [2.89, 2.89, 2.9, 2.9, 2.9, 2.9, 2.92, 2.92], "Sc": [2.92, 2.92, 2.95, 2.95]}, "guest's Bader charge, e": 1.47, "guest's Bader volume, Å³": 6.1, "guest's moment, μB": 0.0, "relaxation volume, Å³": 5.3, "atoms around the guest (x y z from it, Å)": "Al 2.08 0.00 -2.02; Al 2.08 0.00 2.02; Al -0.02 -2.06 -2.04; Al -0.02 -2.06 2.04; Al -0.02 2.06 -2.04; Al -0.02 2.06 2.04; Al -2.08 0.00 -2.05; Al -2.08 0.00 2.05; Sc 2.05 -2.08 0.00; Sc 2.05 2.08 0.00; Sc -2.10 -2.07 0.00; Sc -2.10 2.07 0.00"}, "the highest saddle, in r²SCAN": {"on a hop in which": "an atom of Al moves 2.82 Å", "that atom's nearest atoms' distances, Å": {"Al": [2.55, 2.55, 3.02], "Sc": [2.76, 2.76], "Mg": [2.94]}, "guest's nearest atoms' distances, Å": {"Al": [2.87, 2.9, 2.92, 2.92, 2.93, 2.94, 2.99, 2.99], "Sc": [2.94, 2.94, 2.96, 2.96]}, "guest's Bader charge, e": 1.41, "guest's Bader volume, Å³": 6.8, "guest's moment, μB": 0.0, "relaxation volume, Å³": 8.5, "atoms around the guest (x y z from it, Å)": "Al 0.00 2.05 2.01; Al 0.00 -2.05 -2.05; Al -2.06 0.00 -2.08; Al 2.06 0.00 -2.08; Al 0.00 2.06 -2.08; Sc 2.09 -2.06 -0.02; Sc -2.09 -2.06 -0.02; Al 0.00 -0.87 2.81; Sc -2.09 2.09 -0.05; Sc 2.09 2.09 -0.05; Al 2.24 0.03 1.98; Al -2.24 0.03 1.98"}, "path": {"about": "Energies here are r²SCAN's with the quicker settings, over form A, which is the lowest with the final ones. These hops can be repeated without end, and each round advances the guest by 2.89 Å along [0 1 -1] on average.", "forms": {"A": {"energy, eV": 0.0, "form": "The guest is on a site of Al, 0.02 Å from its centre. Empty site: Al (4.1 Å from the guest)."}, "B": {"energy, eV": -0.02, "form": "The guest is on a site of Al, 0.0 Å from its centre. Empty site: Al (4.1 Å from the guest)."}, "C": {"energy, eV": 0.01, "form": "The guest is on a site of Al, 0.11 Å from its centre. Empty site: Al (2.8 Å from the guest)."}}, "hops": [{"from": "B", "to": "C", "in which": "an atom of Al moves 2.82 Å", "top, eV": 1.02}, {"from": "C", "to": "A", "in which": "an atom of Al moves 2.77 Å", "top, eV": 0.94}, {"from": "A", "to": "C", "in which": "an atom of Al moves 2.77 Å", "top, eV": 0.94}, {"from": "C", "to": "C", "in which": "the guest moves 2.68 Å", "top, eV": 0.72}, {"from": "C", "to": "B", "in which": "an atom of Al moves 2.82 Å", "top, eV": 1.02}]}, "run_times": ["r²SCAN relaxation of the perfect supercell, in our DFT code (108 atoms): 33 s on 16 vCPUs (AMD EPYC).", "r²SCAN single points at the full cutoff, on the fine mesh with a search for lower electronic states, and on the coarse mesh, in our DFT code, 10 runs (107 to 108 atoms): 292 to 2,062 s each on 16 vCPUs (AMD EPYC, Intel Xeon).", "single points in PBEsol, RPBE, optB86b-vdW, in our DFT code, 4 runs (107 to 108 atoms): 71 to 1,056 s each on 8 vCPUs (AMD EPYC, Intel Xeon).", "relaxations of a reference crystal or molecule in each functional, in our DFT code, 8 runs (1 to 4 atoms): 5 to 22 s each on 8 vCPUs (AMD EPYC, Intel Xeon).", "a search for forms and paths with the learned potential PET-OMat-S 1.0, which only proposes structures (107 atoms): 140 s on 8 vCPUs (Intel Xeon).", "a stretch of the search for the lowest path, which is many r²SCAN relaxations and elastic bands, in our DFT code (107 atoms): 1,063 s on 16 vCPUs (AMD EPYC).", "a search for single sites' forms with the learned potential PET-OMat-S 1.0, which only proposes structures, 2 runs (107 to 108 atoms): 32 to 114 s each on 4 vCPUs (Intel Xeon).", "r²SCAN relaxations of one site, in our DFT code, 2 runs (107 to 108 atoms): 39 to 89 s each on 8 vCPUs (AMD EPYC)."]}